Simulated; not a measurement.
{"formula": "ScMg3Au12", "space_group": "P4/mmm", "property": "Mössbauer parameters", "of": {"nucleus": "197Au"}, "method": {"name": "r²SCAN", "program": "dft", "known_error": "Those of linear gold(I) were 11 to 38% too small, and those of square-planar gold(III) up to 1.9 mm/s off, most of all where the measured one is near zero."}, "notes": ["Spin–orbit coupling is left out, which can move the gradients at and beside Au. In our tests it moved some heavy elements' by next to nothing, and Bi's in Bi₂Se₃ by over half."], "caution": "Some of these results are doubtful; see the notes after them.", "values": {"sites": {"Au1": {"isomer_shift_mm_per_s": null, "quadrupole_splitting_mm_per_s": -0.56, "Vzz_1e21_V_per_m2": -5.26, "asymmetry": 0, "Vzz_axis": "along c"}, "Au2": {"isomer_shift_mm_per_s": null, "quadrupole_splitting_mm_per_s": -0.77, "Vzz_1e21_V_per_m2": -7.3, "asymmetry": 0, "Vzz_axis": "along c"}, "Au3": {"isomer_shift_mm_per_s": null, "quadrupole_splitting_mm_per_s": -0.68, "Vzz_1e21_V_per_m2": -6.46, "asymmetry": 0, "Vzz_axis": "along c"}, "Au4": {"isomer_shift_mm_per_s": null, "quadrupole_splitting_mm_per_s": -0.78, "Vzz_1e21_V_per_m2": -7.2, "asymmetry": 0.39, "Vzz_axis": "at right angles to c"}, "Au5": {"isomer_shift_mm_per_s": null, "quadrupole_splitting_mm_per_s": -0.9, "Vzz_1e21_V_per_m2": -8.5, "asymmetry": 0.05, "Vzz_axis": "at right angles to c"}}}, "structure": {"cell": {"a": 4.143, "c": 16.363}, "sites": [["Sc", "1a", 0, 0, 0], ["Mg", "1b", 0, 0, 0.5], ["Mg", "2g", 0, 0, 0.2535], ["Au", "1c", 0.5, 0.5, 0], ["Au", "1d", 0.5, 0.5, 0.5], ["Au", "2h", 0.5, 0.5, 0.2513], ["Au", "4i", 0, 0.5, 0.1262], ["Au", "4i", 0, 0.5, 0.3763]], "relaxed_in": "r²SCAN", "starting_structure": "a calculated one from the Alexandria database"}, "ground_state": {"method": "r²SCAN", "program": "dft", "energy_above_hull_meV_per_atom": 57, "magnetic_order": "none"}, "notes_on_the_results": {"notes": ["The parameters are for atoms at rest. Velocities are for the γ ray of 77.3 keV. The splitting has the sign of eQVzz, for the ground level's tabulated quadrupole moment Q of +547 mb (Stone, IAEA, INDC(NDS)-0833, 2021). A site's number counts its element's sites in the structure's order.", "At Au1 the isomer shift comes out as +2.44 mm/s.", "At Au1, a coarser mesh of k-points changes the quadrupole splitting by 0.04 mm/s.", "At Au2 the isomer shift comes out as +1.07 mm/s.", "At Au3 the isomer shift comes out as +1.20 mm/s.", "At Au4 the isomer shift comes out as +1.93 mm/s.", "At Au4, a coarser mesh of k-points changes the quadrupole splitting by 0.04 mm/s.", "At Au5 the isomer shift comes out as +1.19 mm/s.", "By Löwdin's projections in the DFT code, Au2's d orbitals hold 9.79 electrons, and dxy + dx²−y² − (dxz + dyz)/2 − dz² is +0.02, with z along the axis of Vzz; Au4's d orbitals hold 9.72 electrons, and dxy + dx²−y² − (dxz + dyz)/2 − dz² is −0.01, with z along the axis of Vzz; Au5's d orbitals hold 9.79 electrons, and dxy + dx²−y² − (dxz + dyz)/2 − dz² is +0.02, with z along the axis of Vzz. These counts move charge from anions to cations, so they compare only between sites with like neighbours, and to about 0.03 electron. A positive imbalance makes Vzz more positive, but uneven p orbitals, which aren't counted, often outweigh it.", "The isomer shift is against a source in Pt, from the density at the nucleus by a straight line that is fitted to the measured shifts of 12 sites. It misses those by nearly a fifth of their range, so the shift isn't given as a value."]}, "run_times": {"this_property": ["r²SCAN single point with electric field gradients (16 atoms, 676 k-points): 1.8 min on 4 vCPUs (Intel Xeon).", "r²SCAN single point with electric field gradients on a coarser k-mesh as a check (16 atoms, 288 k-points): 37 s on 4 vCPUs (Intel Xeon).", "r²SCAN single point (16 atoms, 768 k-points): 36 s on 16 vCPUs (Intel Xeon).", "Together these used 19 vCPU-minutes."]}}